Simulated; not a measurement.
{"formula": "PbSe", "space_group": "Cm", "property": "orbital make-up of the electronic states", "method": {"name": "r²SCAN+rVV10, with Löwdin's projections of the states", "program": "our DFT code", "known_error": "In our tests on 61 crystals, our DFT code and VASP agreed within 0.05 eV on a centre and 1 point on a share nine times in ten, but another choice of orbitals often changes a share by 10 to 60% of itself, and typically moves a centre by 0.1 eV, or by 0.3 for an early metal's d and 0.7 for a metal's p."}, "notes": ["Our DFT code projects the states on free atoms' orbitals, made orthogonal by Löwdin's method, and our own script averages over energy, so counts and shares are approximate.", "A shell's centre is the mean energy of the middle 80% of its filled states, over all its element's atoms, and its marks are the means around their 10% and 90% points. Its count includes its share of the bonds, so a formally empty shell has one too.", "Energies are from the valence-band top, and states are counted down to −17 eV. A shell may have gaps between its marks, so its centre is a mean and needn't be a level. Weight in a distant band can pull a mark far out, and the centre too.", "The shares of the highest filled and the lowest empty state are means over any states that are degenerate with them. Those within 0.3 eV can differ, since a flatter band nearby can outweigh that state.", "The rest of the states lies in shells that aren't named, such as most elements' outer s, or in no orbital, as between the atoms.", "These states are calculated without spin–orbit coupling, which would split Pb 6p and Se 4p.", "The remaining notes are on the crystal's structure and ground state.", "Without spin–orbit coupling, the gap in r²SCAN+rVV10 of a compound of Pb, Bi or Po can be far wider than the real one, as it is in PbTe and Bi₂Te₃.", "With spin–orbit coupling a gap in r²SCAN+rVV10 is usually too narrow, so it needn't be nearer the real one than the gap without."], "values": {"filled_shells": {"Pb 6s": {"electrons_per_atom": 1.9, "centre_eV": -7.28, "lower_mark_eV": -9.6, "upper_mark_eV": -1.8}, "Pb 6p": {"electrons_per_atom": 1.7, "centre_eV": null, "lower_mark_eV": null, "upper_mark_eV": -1.0}, "Se 4p": {"electrons_per_atom": 4.5, "centre_eV": -2.03, "lower_mark_eV": -5.1, "upper_mark_eV": -0.6}}, "shares_within_0.3_eV_of_the_valence_band_top_percent": {"Se 4p": 74, "Pb 6s": 16, "Pb 6p": 8, "the rest": 2}, "shares_within_0.3_eV_of_the_conduction_band_bottom_percent": {"Pb 6p": 70, "Se 4p": 15, "Pb 6s": 3, "the rest": 12}, "shares_of_the_highest_filled_state_percent": {"Se 4p": 76, "Pb 6s": 18, "Pb 6p": 4, "the rest": 2}, "shares_of_the_lowest_empty_state_percent": {"Pb 6p": 74, "Se 4p": 18, "Pb 6s": 1, "the rest": 8}}, "structure": {"cell": {"a": 11.742, "b": 4.222, "c": 8.009, "beta": 116.09}, "sites": [["Pb", "2a", 0, 0, 0], ["Pb", "2a", 0.1519, 0, 0.6566], ["Pb", "2a", 0.3314, 0, 0.2956], ["Se", "2a", 0.4095, 0, 0.7272], ["Se", "2a", 0.5954, 0, 0.3771], ["Se", "2a", 0.7672, 0, 0.02]], "relaxed_in": "r²SCAN+rVV10", "starting_structure": "a calculated one from the Alexandria database"}, "ground_state": {"method": "r²SCAN+rVV10", "program": "our DFT code", "energy_above_hull_meV_per_atom": 77, "magnetic_order": "none"}, "notes_on_the_results": {"notes": ["Part of Pb 6p lies far down, among the s bands, which pull its lower mark down to −11.7 eV, and can pull its centre too, which comes out at −3.42 eV, so neither is given as a value.", "The remaining notes are on the crystal's structure and ground state.", "The crystal lies 77 meV per atom above another structure of this formula, a measured one (COD 9011360) in space group Fm-3m."]}, "run_times": {"this_property": ["Our DFT code, r²SCAN+rVV10 single point with density of states (6 atoms, 7×7×7 k-mesh, 15×15×15 k-mesh for the density of states): 72 s on 16 vCPUs (AMD EPYC)."]}}